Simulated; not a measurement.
{"material": "amorphous Ge₂₀Se₈₀", "family": "selector and phase-change alloys", "design": {"base": "Se", "second": "Ge", "second_percent": 20, "third": null, "third_percent": 0, "fourth": null, "fourth_percent": 0}, "nominal_atomic_percent": {"Ge": 20.0, "Se": 80.0}, "method": "One cell of this glass, which learned potentials quenched from the melt and DFT then relaxed. One cell's values scatter about the glass's. The melts were cooled under a load, which was chosen to bring six trial glasses near their measured densities. So fast a quench leaves more disorder than a real glass has, and the composition may really crystallise or unmix. VASP then calculated the cells in r²SCAN+rVV10 at one k-point, without spin. A cell counts as relaxed if no force is over 0.15 eV/Å. A learned potential proposes how the ions follow a strain or a field, and directions in which it slides are pinned. That can leave one cell's modulus a fifth too high. The moduli are Voigt's averages, an upper bound. Neighbours are counted within 0.4 Å of the sum of their covalent radii but not across four-membered rings, and their means are over the atoms. The mean bond length averages each kind of bond's median. The formation energy is from the elements' crystals and molecules, whose runs had their own cutoff and k-meshes, with no correction. The electrons' responses are plain r²SCAN's. The spectrum is of independent electrons on a finer mesh, with the empty bands raised by HSE06's shift. Tauc's line is fitted where α is 100,000 to 400,000 per cm. The index is at 1550 nm, from that spectrum alone. The index leaves out the defects' absorption, below the Tauc gap or under 0.25 eV in r²SCAN. A nearly gapless cell's index can be a fifth from the others'.", "check_against_measurements": {"summary": "Against measurements on chalcogenide films and glasses, this method's mean error, and its root-mean-square error in a change, were: density 3% low and 4% (32 cases, and 1 with no value); Young's modulus 14% low and 20% (32 cases); index 7% high and 11% (18 cases); dielectric constant κ 4% high and 24% (8 cases, and 2 with no value); Tauc gap 22% low and 29% (27 cases). Over amorphous materials of all sorts, they were 1% high and 2% for 50 bond lengths, and 1% high and 13% for 53 coordination numbers. Between like materials the Tauc gap did no better than predicting no change. There were too few cases to judge dielectric constant κ. No formation energy or thermal conductivity was compared.", "properties": {"density": {"bar": "met", "least_change_taken_as_resolved": "10%"}, "Young's modulus": {"bar": "missed, with an error in a change of 20%, against a bar of 13% and 44% for predicting no change", "least_change_taken_as_resolved": "22%"}, "refractive index": {"bar": "missed, with an error in a change of 11%, against a bar of 3.5% and 22% for predicting no change", "least_change_taken_as_resolved": "13%"}, "mean bond length": {"bar": "missed, with an error in a change of 2.7% among films, against a bar of 2% and 22% for predicting no change", "least_change_taken_as_resolved": "4%"}, "mean coordination number": {"bar": "missed, with an error in a change of 13% (15% among films), against a bar of 10% and 69% for predicting no change", "least_change_taken_as_resolved": "17%"}}, "failed": {"Tauc gap, between like materials": "an error in a change of 29%, against a bar of 9% and 24% for predicting no change"}}, "atoms_in_the_cell": {"Ge": 20, "Se": 80}, "density_g_per_cm3": 4.1, "youngs_modulus_gpa": 10.225, "mean_coordination": 2.4, "mean_bond_length_angstrom": 2.374, "formation_energy_ev_per_atom": -0.087, "static_dielectric_constant": 7.51, "refractive_index": 2.458, "tauc_gap_ev": 1.649, "bulk_modulus_gpa": 9.881, "shear_modulus_gpa": 3.851, "electronic_dielectric_constant": 6.019, "hse06_gap_between_levels_at_gamma_ev": 1.929, "failures": [], "structure_from_the_learned_potential": {"cubic_cell_side_angstrom": 14.56, "positions_angstrom": {"Ge": [[0.421, 10.69, 5.512], [11.919, 5.09, 9.126], [5.214, 11.101, 10.23], [4.867, 1.357, 10.003], [0.523, 9.181, 13.436], [10.169, 13.303, 9.176], [1.15, 3.009, 14.053], [5.936, 7.755, 11.008], [12.334, 11.618, 11.308], [3.172, 10.893, 0.664], [14.395, 2.766, 5.402], [6.026, 9.76, 2.344], [13.014, 5.913, 6.469], [10.698, 0.652, 2.15], [12.866, 3.179, 12.002], [10.649, 2.986, 13.952], [3.6, 8.299, 8.531], [10.516, 7.784, 4.776], [14.528, 1.5, 1.902], [7.386, 14.432, 3.263]], "Se": [[7.497, 0.345, 0.922], [5.739, 11.067, 4.32], [0.978, 13.076, 8.291], [9.998, 11.463, 7.656], [9.907, 9.905, 3.915], [11.96, 7.828, 1.496], [4.943, 12.512, 0.585], [12.395, 13.545, 9.942], [1.337, 1.833, 3.824], [4.171, 4.085, 12.353], [1.405, 0.734, 0.166], [5.49, 0.962, 4.183], [14.084, 8.259, 11.492], [11.002, 4.725, 6.946], [5.81, 4.308, 9.569], [6.84, 11.141, 0.607], [14.145, 5.701, 8.538], [0.855, 7.191, 0.155], [6.767, 7.724, 5.485], [7.542, 7.94, 2.572], [14.335, 5.044, 4.719], [13.805, 12.0, 7.135], [6.29, 11.789, 8.196], [5.823, 4.227, 2.465], [12.157, 1.975, 5.14], [7.224, 4.108, 14.199], [2.434, 10.508, 13.003], [5.938, 7.961, 8.639], [8.798, 5.457, 0.74], [2.268, 13.081, 3.574], [2.658, 11.358, 5.108], [7.708, 12.33, 4.321], [3.65, 13.943, 9.584], [13.691, 10.077, 10.06], [3.937, 8.876, 1.676], [8.787, 6.645, 9.46], [10.978, 7.047, 10.113], [0.645, 3.329, 11.747], [2.779, 6.412, 9.756], [10.05, 10.902, 11.583], [9.926, 0.699, 7.815], [12.353, 8.184, 6.266], [8.592, 2.733, 12.802], [9.558, 13.84, 0.582], [0.781, 8.382, 6.101], [13.412, 12.419, 13.258], [3.131, 8.252, 6.211], [7.172, 0.914, 9.442], [9.495, 0.486, 4.2], [7.758, 3.174, 8.902], [12.901, 14.323, 2.19], [11.779, 2.905, 9.931], [14.241, 8.033, 2.028], [8.378, 7.718, 0.281], [8.096, 10.269, 8.292], [0.808, 2.334, 7.533], [3.719, 7.133, 11.773], [3.024, 10.298, 9.64], [12.034, 0.227, 6.685], [4.749, 1.742, 12.361], [14.013, 3.646, 1.028], [10.473, 2.977, 1.756], [4.122, 3.014, 8.516], [13.539, 10.925, 3.613], [11.539, 11.361, 4.815], [11.807, 4.926, 13.197], [3.164, 4.225, 14.459], [8.852, 6.659, 6.084], [5.574, 5.677, 5.78], [4.329, 5.437, 3.856], [8.924, 12.928, 11.183], [1.821, 0.253, 6.968], [11.095, 6.278, 3.006], [7.637, 6.158, 11.506], [6.428, 9.892, 11.875], [4.584, 12.971, 11.549], [13.453, 10.503, 0.058], [12.061, 1.266, 13.14], [1.321, 11.945, 1.762], [4.796, 2.137, 2.275]]}}, "structure_relaxed_by_dft": {"cubic_cell_side_angstrom": 14.655, "positions_angstrom": {"Ge": [[0.459, 10.811, 5.698], [12.125, 5.183, 9.229], [5.507, 11.089, 10.094], [4.849, 1.285, 10.165], [0.446, 9.368, 13.41], [10.242, 13.428, 9.242], [1.065, 3.081, 14.28], [6.174, 7.733, 10.977], [12.439, 11.834, 11.368], [3.149, 11.083, 0.482], [14.435, 2.723, 5.458], [6.009, 9.873, 2.099], [13.134, 5.908, 6.453], [10.678, 0.593, 2.244], [12.863, 3.275, 12.239], [10.598, 2.921, 14.175], [3.744, 8.23, 8.602], [10.601, 7.709, 4.722], [14.484, 1.457, 1.958], [7.421, 14.446, 3.425]], "Se": [[7.451, 0.411, 1.118], [5.704, 11.071, 4.134], [0.967, 13.31, 8.295], [10.225, 11.674, 7.606], [10.053, 9.831, 3.791], [12.082, 7.835, 1.479], [4.91, 12.704, 0.512], [12.456, 13.812, 10.066], [1.212, 1.664, 3.894], [4.031, 4.022, 12.508], [1.305, 0.777, 0.213], [5.586, 0.872, 4.491], [14.236, 8.54, 11.354], [11.136, 4.755, 7.093], [5.87, 4.306, 9.754], [6.794, 11.319, 0.398], [14.333, 5.761, 8.509], [0.794, 7.274, 14.535], [7.002, 8.054, 5.364], [7.555, 8.082, 2.358], [14.389, 4.988, 4.691], [13.92, 12.49, 6.904], [6.492, 11.674, 7.99], [5.997, 4.152, 2.675], [12.178, 1.941, 5.224], [7.159, 3.827, 14.422], [2.306, 10.76, 12.939], [6.094, 7.846, 8.596], [8.594, 5.433, 0.695], [2.359, 13.017, 3.606], [2.701, 11.225, 5.074], [7.73, 12.241, 4.239], [3.777, 13.914, 9.612], [13.925, 10.498, 10.07], [3.902, 9.015, 1.404], [9.033, 6.616, 9.549], [11.196, 7.166, 10.203], [0.549, 3.53, 11.998], [2.92, 6.484, 10.023], [10.237, 10.893, 11.478], [9.81, 0.781, 8.012], [12.535, 8.15, 6.01], [8.575, 2.619, 12.966], [9.478, 13.962, 0.65], [0.697, 8.957, 7.243], [13.353, 12.542, 13.445], [2.707, 7.909, 6.481], [7.262, 0.993, 10.015], [9.582, 0.284, 4.342], [7.728, 3.098, 9.028], [12.882, 14.347, 2.241], [11.917, 3.021, 10.091], [14.404, 7.932, 1.888], [8.122, 7.659, 0.021], [8.416, 10.324, 8.179], [0.818, 2.389, 7.593], [4.006, 7.317, 11.928], [3.293, 10.34, 9.544], [12.032, 0.421, 6.998], [4.48, 1.649, 12.512], [14.011, 3.66, 1.182], [10.425, 2.926, 1.893], [4.154, 2.997, 8.723], [13.781, 10.741, 3.686], [11.693, 11.318, 4.648], [11.644, 4.932, 13.431], [3.158, 4.187, 0.007], [8.869, 6.68, 6.038], [5.379, 6.344, 5.639], [4.534, 5.78, 3.533], [9.008, 12.886, 11.211], [2.011, 0.397, 7.124], [11.112, 6.238, 2.877], [7.852, 6.144, 11.579], [6.79, 9.887, 11.688], [4.902, 12.922, 11.479], [13.364, 10.51, 14.632], [12.082, 1.294, 13.296], [1.353, 12.075, 1.72], [4.809, 2.114, 2.66]]}}, "run_times": ["melt and quench on a learned NEP in LAMMPS, and an anneal on PET-MAD-S 1.6, 6 runs (100 atoms): 1,107 to 1,152 s each on 4 vCPUs (AMD EPYC).", "r²SCAN+rVV10 relaxation in VASP, 6 runs (100 atoms): 406 to 890 s each on 16 vCPUs (AMD EPYC, Intel Xeon).", "r²SCAN response to a field in VASP, 4 runs (100 atoms): 1,484 to 2,470 s each on 16 vCPUs (AMD EPYC).", "r²SCAN+rVV10 force constants in VASP, 4 runs (100 atoms): 428 to 716 s each on 16 vCPUs (AMD EPYC).", "r²SCAN+rVV10 elastic constants in VASP, 5 runs (100 atoms): 711 to 1,570 s each on 16 vCPUs (AMD EPYC).", "HSE06 levels in VASP, 4 runs (100 atoms): 145 to 248 s each on 16 vCPUs (AMD EPYC, Intel Xeon).", "r²SCAN optical spectrum in VASP, 4 runs (100 atoms): 359 to 758 s each on 16 vCPUs (AMD EPYC, Intel Xeon).", "r²SCAN+rVV10 elastic constants in VASP, with no result: 865 s on 16 vCPUs (AMD EPYC)."]}